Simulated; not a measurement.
{"formula": "Cu3NbTe3S", "space_group": "R3m", "property": "refractive index and optical absorption", "method": {"name": "r²SCAN+rVV10 by independent particles, moved to HSE06's gap, without excitons, local fields, phonons or spin–orbit coupling", "program": "dft", "known_error": "In our tests on 54 crystals with direct gaps over 1.2 eV, it missed the refractive index measured below the gap by 3% on average, while Abbe numbers were about a quarter too high, and absorption near the edge was often only half the measured."}, "notes": ["If p, d or f levels of Te form a band edge, spin–orbit coupling mixes them, which can brighten a weak or forbidden transition, though not one that parity forbids, and can shrink the spread between polarisations.", "The onsets share the error of HSE06's gap. In our tests on nine compounds of Cu with an early transition metal, HSE06 was usually too wide, by 0.3 eV on average, and in two such oxides of Ag it was within 0.25.", "Coordinates of k are in the reciprocal axes of the conventional cell.", "The remaining notes are on the crystal's structure and ground state.", "r²SCAN+rVV10 puts Cu's and Ag's filled d levels too high, so such a compound's gap is typically 0.6 to 1.1 eV too narrow, and can close."], "values": {"refractive_index_at_long_wavelengths": 3.02, "electronic_permittivity": 9.11, "refractive_index_at_589_nm": 3.66, "refractive_index_at_589_nm_by_polarisation": {"across c": 3.74, "along c": 3.48}, "birefringence_at_long_wavelengths": 0.165, "birefringence_at_589_nm": 0.269, "abbe_number": null, "onset_of_direct_absorption_at_1_per_μm_eV": 2.25, "onset_above_band_gap_eV": 0.81, "onset_of_direct_absorption_at_10_per_μm_eV": 2.49, "direct_absorption_at_589_nm_per_μm": 0, "efficiency_of_an_ideal_solar_cell_0.5_μm_thick_by_direct_absorption_percent": 10.5}, "structure": {"cell": {"a": 8.12, "c": 10.241}, "sites": [["Cu", "9b", 0.1605, 0.8395, 0], ["Nb", "3a", 0, 0, 0.1706], ["Te", "9b", 0.1777, 0.8223, 0.2547], ["S", "3a", 0, 0, 0.9445]], "relaxed_in": "r²SCAN+rVV10", "starting_structure": "a calculated one, made by putting other elements into a structure from the Materials Project or the Crystallography Open Database and relaxing it with the learned potential PET-OMat"}, "ground_state": {"method": "r²SCAN+rVV10", "program": "dft", "energy_above_hull_meV_per_atom": 22, "magnetic_order": "none"}, "notes_on_the_results": {"notes": ["Every transition is moved up by 0.56 eV, which makes the least direct gap 2.15 eV, as in HSE06. The band gap in HSE06 is 1.44 eV, and without phonons nothing is absorbed between the two.", "The transition across r²SCAN+rVV10's least direct gap, at the zone-boundary point k = (0.5, 0, 0.5), is weak: its Kane energy 2|p|²/m is 0.06 eV, as a mean over polarisations (0.02 across c and 0.14 along c). The first transition at that point whose mean Kane energy is 1 eV or more lies 1.58 eV higher.", "Some polarisation reaches 1 per μm at 2.19 eV, and at 2.27 eV all of them do, a spread of 0.08 eV. By axis, it is first reached at 2.27 eV across c and 2.19 eV along c.", "Up to 9 eV, the mean ε₂, smoothed, has peaks of 13 at 3.0 eV, 12 at 3.9 eV and 7.8 at 5.6 eV.", "The mean index rises by 1.0168 from 656 to 486 nm, for an Abbe number of 2.6, which doesn't count, since the crystal absorbs at or near those wavelengths.", "Sunlight (AM1.5G) offers 31.1 mA/cm² above the band gap of 1.44 eV, of which a film 500 nm thick on a mirror, with no reflection at its front, absorbs 10.2 by direct transitions. With only the radiative loss of a perfect absorber with that gap, a film's efficiency would be 10.5%. With so indirect a gap a real film also absorbs with a phonon's help, as silicon does, and could be far more efficient.", "Spin–orbit coupling, which is left out, narrows the band gap by 0.05 eV, but hardly changes the least direct one."]}, "run_times": {"this_property": ["HSE06 single point with band energies (8 atoms, 108 k-points, bands at 4 k-points): 45 s on 16 vCPUs (AMD EPYC).", "r²SCAN+rVV10 single point with independent-particle optics, 2 runs (8 atoms, 108 k-points): 34 s (1 k-point for the optics, 20 empty bands) and 24 min (42 empty bands) on 4 vCPUs (AMD EPYC).", "Together these used 1.8 vCPU-hours."]}}